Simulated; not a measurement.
{"property": "capture of carriers at a defect's level", "host": "monoclinic HfO₂", "formula": "HfO2", "space_group": "P2_1/c", "defect": "Co on a site of Hf", "symbol": "Co_Hf", "level": "(+2/+1)", "method": "Every value is calculated by DFT, and not measured, in our plane-wave PAW DFT code. Each is under its method's name: the screened hybrid HSE06; DD-r²SCAN, which is r²SCAN with a share of 1/ε∞ = 0.22 of unscreened exact exchange; the middle-range hybrid HISS; or plain r²SCAN, whose gap is too narrow. The cell has 144 sites, on r²SCAN's lattice, with one mean-value k-point and smooth cutoffs centred on 510 eV (HSE06 and HISS) and 540 eV (DD-r²SCAN and r²SCAN). Each charge's start came from a search of many sites, shapes and spins in r²SCAN and HSE06. HSE06 relaxed those starts. To find two states that a downhill path joins, one charge's structure is then given the other charge and relaxed. Each method relaxed both states at those spins, and followed each along the line through the minima, with closed shells kept unpolarised. Lower electronic states were searched for at both minima's structures, and not at the other points. The points take a looser SCF tolerance than the default, which moved a test's energy by under 0.2 meV. Where the carrier leaves its orbital on the defect, the difference of the two curves is extended as a straight line. Levels have Kumagai and Oba's correction (Phys. Rev. B 89, 195205), and count from that method's own band edges. The ions beyond the cell are added, as a second vibration that a point charge displaces, to the relaxation energies, Huang–Rhys factors, light, barriers and cross-sections. Cross-sections follow Alkauskas, Yan and Van de Walle (Phys. Rev. B 90, 075202), on each method's anharmonic curves. All take HSE06's electron–phonon coupling with the bands within 26 meV of the edge, uncorrected for the cell's charge, and a point charge's Sommerfeld factor at HSE06's harmonic mean mass. That analysis is by our own code. There is no spin–orbit coupling, dispersion term, vibrational entropy or narrowing of the gap by vibrations.", "lab_check": {"result": "This kind missed most of the marks that were set before it was compared with measurements. Only its levels passed. The figures are HSE06's, mostly for Si, Ge and GaN, and no gate oxide or silicon nitride was checked.", "levels": "Passed in HSE06 and DD-r²SCAN, and missed in the other two. 55 of 57 were found, and missed by 0.13 eV on average (10% of the gap), and by up to 0.67. DD-r²SCAN's missed by 0.13, HISS's by 0.18 and r²SCAN's by 0.28. Differences within a host missed by 0.14 eV, which is 90% of their mean size, though those over 0.2 eV had the right sign in 93% of pairs. The only three in oxides (Ga₂O₃ and ZnO) were all about 0.4 eV too shallow (34 to 71% of their depth). HSE06's gaps of GaN and AlN are 8% too narrow, and the other hybrids' 5 to 16% too wide. Oxides' gaps may be further off.", "relaxation_energies": "Missed. 20 were too large by 0.17 eV on average (53% of the measured mean), as an offset and not a factor, and the other hybrids' were larger still. In GaN about 0.07 eV of that comes from how the measured ones are defined. Changes within a host were good to 28%, and those over 0.1 eV had the right sign in 96% of pairs. Ten phonon energies were 37% too low, largely as they leave out the ions beyond the cell.", "light": "Missed. All 16 energies were too low, by 0.45 eV on average (17%; DD-r²SCAN's missed by 12% and HISS's by 11%) and by up to 1.3 in ZnO, though changes over 0.2 eV within a host all had the right sign. Ten widths in GaN were within 11% on average, but their order was unreliable.", "cross_sections": "Missed badly. 30 of 44 got a value. The 16 that release under three times their relaxation energy were off by a median factor of 10, and by up to 10⁵. The other 14 were off by a median factor of about 6,000, and by up to 10¹⁰ or more, nearly all too low, as were all 7 at attractive centres.", "barriers": "Missed. The cross-sections' own had a value for only 11, which missed by 0.02 eV on average, or as much as their size. Of the 16 classical barriers on the curves, 8 were under 0.1 eV, and the rest were 0.12 to 2.3 eV. So a high barrier or a small cross-section here doesn't show that the real capture is slow."}, "known_error": "A random sample, of 69 levels of 25 defects, was repeated in HSE06 in a cell about twice as large, at one k-point. In gaps over 2 eV the levels moved by 0.3% of the gap on average, the relaxation energies by 1.5% of their mean and the barriers by 5% of theirs. In narrower gaps those were 1.3%, 7% and 27%, the last mostly in a few cases. Cross-sections typically moved under twofold, but at worst by over 10⁵ (in Ge). By the later, fuller set of those repeats, about one in nine distances between the minima, and one in seven Huang–Rhys factors, moved by 10% or more. Searching 26 crossings in all coordinates changed their barriers by about 20% of their mean, and lowered 5 by over 0.1 eV. In a small cell, VASP's HSE06 repeated 172 sums of the two relaxation energies to 0.3% of their mean in the wider gaps, and to 0.5% in the narrower. In one more it ended in another electronic state, and was 55% higher. A barrier that rests on an extended curve is rough. Searching 47 defects again, with three times the random moves, found a state that was over 0.1 eV lower at 5 of their 154 stable charges (3%), all in oxides.", "definitions": "Q is the mass-weighted distance along the straight line from the higher charge's minimum (x = 0) to the lower's (x = 1). A charge's relaxation energy is its energy at the other's structure above its own minimum. Its phonon energy is from the cell's curvature along Q about that minimum, and its Huang–Rhys factor counts the phonons in its relaxation. A barrier on the curves is the least classical energy at which the two states meet, with the carrier at its band's edge. Tunnelling or a crossing off the line can make a real activation energy far lower, and a repulsive centre's field adds to it. Marcus's is (released − λ)²/4λ, for the mean relaxation energy λ, where the two are within twofold. A capture is inverted if it releases more than the final charge's relaxation energy. Light's energies are vertical ones, between the level and that band's edge. They're given where they lie in the gap and both charges keep the carrier on the defect, and don't show that it glows. A width is at half height, for a Gaussian. It takes one vibration along the line for all those in the cell, and so is narrower than they would give wherever soft and stiff ones both take part. A cross-section is for direct capture by many phonons alone, into one final structure, and is the coefficient over √(3kT/m), with the density-of-states mass. It leaves out capture through excited or hydrogen-like states, other vibrations, Auger capture and light, so a real one can be far larger. The carrier is taken to be in its band, though many oxides trap holes by themselves. A host's atom between the sites, with an empty site beside it, has sometimes just swung aside by about 1 Å, with its bonds whole. A small v is a vacancy.", "notes_with_values_in_HSE06_unless_they_name_another_method": ["In this host HSE06 traps a hole with no defect, about 0.11 eV from its band's edge. So a defect binds one only by as much as its level is deeper than that.", "Some of these results are doubtful; see the notes after them."], "band_gap_eV": {"HSE06": 5.72, "DD-r²SCAN": 6.58, "HISS": 6.58, "r²SCAN": 4.59}, "level_above_valence_band_eV": {"HSE06": 0.39, "DD-r²SCAN": 0.9, "HISS": 0.96, "r²SCAN": -0.01}, "distance_between_the_minima_u½Å": {"HSE06": 3.41, "DD-r²SCAN": 3.51, "HISS": 3.73, "r²SCAN": 2.42}, "longest_move_of_an_atom_Å": {"HSE06": 0.18, "DD-r²SCAN": 0.16, "HISS": 0.19, "r²SCAN": 0.2}, "part_of_each_relaxation_energy_from_ions_beyond_the_cell_eV": 0.28, "states": [{"charge": 2, "net_spin_μB": 3, "structure_in_HSE06": "One Co lies 0.35 Å from a 7-fold site of Hf, with 6 O at 1.83 to 1.96 Å.", "relaxation_is_a_rough_one_from_an_extended_curve_in": "HSE06 and r²SCAN", "relaxation_energy_eV": {"HSE06": 0.93, "DD-r²SCAN": 1.06, "HISS": 1.19, "r²SCAN": 0.54}, "phonon_energy_meV": {"HSE06": 23, "DD-r²SCAN": 23, "HISS": 24, "r²SCAN": 22}, "Huang_Rhys_factor": {"HSE06": 31.0, "DD-r²SCAN": 36.0, "HISS": 40.0, "r²SCAN": 15.0}}, {"charge": 1, "net_spin_μB": 2, "structure_in_HSE06": "One Co lies 0.31 Å from a 7-fold site of Hf, with 6 O at 1.80 to 2.13 Å.", "relaxation_energy_eV": {"HSE06": 0.97, "DD-r²SCAN": 1.04, "HISS": 1.14, "r²SCAN": 0.46}, "phonon_energy_meV": {"HSE06": 23, "DD-r²SCAN": 23, "HISS": 23, "r²SCAN": 21}, "Huang_Rhys_factor": {"HSE06": 33.0, "DD-r²SCAN": 36.0, "HISS": 41.0, "r²SCAN": 12.0}}], "electron_capture": {"reaction": "Co_Hf(+2) + e⁻ → Co_Hf(+1)", "centre": "attractive", "energy_released_eV": {"HSE06": 5.32, "DD-r²SCAN": 5.68, "HISS": 5.61, "r²SCAN": 4.6}, "barrier_rests_on_an_extended_curve_in": "HSE06, DD-r²SCAN, HISS and r²SCAN", "barrier_on_the_curves_eV": {"HSE06": "over 2.5", "DD-r²SCAN": "over 2.5", "HISS": "over 2.5", "r²SCAN": "over 2.5"}, "Marcus's_barrier_eV": {"HSE06": "over 2.5", "DD-r²SCAN": "over 2.5", "HISS": "over 2.5", "r²SCAN": "over 2.5"}, "emitted_light_eV": {"HSE06": 4.36, "DD-r²SCAN": 4.64, "HISS": 4.47, "r²SCAN": 4.14}, "its_width_at_0_K_eV": {"HSE06": 0.45, "DD-r²SCAN": 0.47, "HISS": 0.48, "r²SCAN": 0.38}, "no_cross_section": "No usable electron–phonon coupling was obtained."}, "hole_capture": {"reaction": "Co_Hf(+1) + h⁺ → Co_Hf(+2)", "centre": "repulsive", "energy_released_eV": {"HSE06": 0.39, "DD-r²SCAN": 0.9, "HISS": 0.96, "r²SCAN": -0.01}, "barrier_on_the_curves_eV": {"HSE06": 0.09, "DD-r²SCAN": 0.01, "HISS": 0.01}, "Marcus's_barrier_eV": {"HSE06": 0.08, "DD-r²SCAN": 0.0, "HISS": 0.01, "r²SCAN": 0.13}, "absorbed_light_that_frees_the_carrier_eV": {"HSE06": 1.36, "DD-r²SCAN": 1.94, "HISS": 2.11, "r²SCAN": 0.44}, "no_cross_section": "No usable electron–phonon coupling was obtained."}, "agreement_between_methods": {"the_level_lies": {"in the gap's lower half": "HSE06, DD-r²SCAN and HISS", "outside the gap": "r²SCAN"}, "the_lower_barrier_on_the_curves_is": {"the hole's": "HSE06, DD-r²SCAN, HISS and r²SCAN"}, "the_electron's_capture_is": {"inverted": "HSE06, DD-r²SCAN, HISS and r²SCAN"}, "the_hole's_capture_is": {"not inverted": "HSE06, DD-r²SCAN, HISS and r²SCAN"}, "range_of_λ_among_the_hybrids_as_percent_of_its_mean": 20}, "atoms_in_HSE06": {"orbital_that_takes_the_carrier": "By Löwdin's projections at x = 0.5 and one k-point, which can make like atoms differ, it has 62% on O6 (mostly p) and 15% on Co1 (mostly d), and 2% on the half of the atoms that is furthest from the defect.", "bonds_and_near_distances_that_change_most_Å_from_+2_to_+1": ["Hf3–O4 2.670 → 2.458", "O4–Co1 1.923 → 2.133", "Hf2–O6 2.449 → 2.264", "Hf1–O6 2.313 → 2.174", "Hf2–O8 2.089 → 2.172", "O3–Co1 1.890 → 1.970"], "columns": "atom | place at x = 0, in Å from the defect's middle | move to x = 1, in Å | moments at x = 0 and 1, in μB | Bader charges likewise", "nearest_atoms": ["Co1 | 0.00 0.00 0.00 | 0.10 0.09 -0.02 | 1.06 1.09 | 1.76 1.75", "O1 | 1.60 -0.89 0.01 | 0.01 0.01 0.00 | 0.03 0.04 | -1.16 -1.15", "O2 | 0.69 0.79 1.54 | 0.05 0.04 -0.01 | -0.02 -0.09 | -1.17 -1.16", "O3 | -0.99 -1.32 0.92 | 0.02 0.03 -0.03 | -0.06 -0.02 | -1.24 -1.28", "O4 | -0.72 -0.92 -1.53 | 0.03 -0.12 -0.13 | 0.12 0.04 | -1.21 -1.29", "O5 | -1.46 1.17 0.52 | 0.00 0.04 0.03 | 0.04 0.01 | -1.25 -1.28", "O6 | 0.94 1.41 -0.97 | -0.01 0.10 0.01 | 0.85 0.06 | -0.71 -1.18", "Hf1 | 0.40 2.39 -3.00 | 0.02 -0.08 0.08 | 0.01 0.00 | 2.77 2.77", "O7 | 1.57 0.85 -3.58 | 0.03 -0.01 -0.07 | 0.05 0.00 | -1.33 -1.35", "Hf2 | 2.95 2.79 -0.70 | -0.13 -0.06 0.01 | 0.00 0.00 | 2.77 2.78", "Hf3 | 0.46 -2.87 -2.93 | -0.02 0.04 0.01 | 0.00 0.00 | 2.75 2.76", "O8 | 4.43 3.88 -1.70 | -0.04 -0.02 0.01 | 0.00 0.00 | -1.39 -1.40"]}, "curves_in_HSE06": {"columns": "x | Q in u½Å | the cell's energy in eV above its own minimum, of Co_Hf(+2) | of Co_Hf(+1). Brackets mark a point that the curve leaves out, as one charge's electrons are changing their state there or before it, and a dash one that wasn't obtained.", "points": ["-1.67 | -5.70 | 2.627 | –", "-1.26 | -4.31 | 1.422 | –", "-0.86 | -2.92 | 0.619 | –", "-0.44 | -1.52 | 0.159 | (1.213)", "0.00 | 0.00 | 0.000 | 0.684", "0.25 | 0.85 | 0.045 | 0.391", "0.50 | 1.71 | 0.174 | 0.177", "0.75 | 2.56 | 0.377 | 0.045", "1.00 | 3.41 | (0.582) | 0.000", "1.44 | 4.93 | (0.728) | 0.148", "1.89 | 6.45 | – | 0.615", "2.32 | 7.93 | – | 1.422", "2.75 | 9.39 | – | 2.629"]}, "host_crystal": {"primitive_cell_Å": ["5.1136 0.0000 -0.0068", "0.0000 5.1816 0.0000", "-0.8647 0.0000 5.2237"], "supercell_matrix": [[-1, 2, -1], [1, 2, 1], [2, -1, -1]], "nearest_image_Å": 12.4, "means_over_directions_in_r²SCAN": {"optical_permittivity": 4.55, "static_permittivity": 17.6, "mean_longitudinal_optical_phonon_meV": 83}, "masses_of_one_band_and_valley_in_HSE06": {"electron": {"density_of_states": 1.6, "harmonic_mean": 1.3}, "hole": {"density_of_states": 3.1, "harmonic_mean": 2.7}}}, "notes_on_the_results": {"notes_with_values_in_HSE06_unless_they_name_another_method": ["The search for starts, in HSE06 or r²SCAN, met a state well under its own lowest Co_Hf(+2), at this charge or another, in which the host had rearranged further or another defect had formed. That state wasn't taken as a start.", "In the search for starts Co_Hf(+2) had another spin within 0.1 eV, so its spin is undecided.", "This Co_Hf(+1) lies 0.07 eV above the lowest that was found at that charge, and so is metastable. The level between the two charges' lowest states is at 0.32 eV from the valence band's edge.", "The search for starts, in HSE06 or r²SCAN, met a state well under its own lowest Co_Hf(+1), at this charge or another, in which the host had rearranged further or another defect had formed. That state wasn't taken as a start.", "At the other charge's structure Co_Hf(+1) has a lower electronic state than the one whose values are given: by 0.40 eV in HISS (net spin 0 μB).", "In HSE06, DD-r²SCAN and HISS a second electron changes its orbital between the two states, so a real capture probably passes through an excited state.", "In r²SCAN the level lies outside the gap, so one of the two charges would give up its carrier to a band.", "With no defect, this host traps two holes in HSE06 as an O–O bond, and this level is little deeper than that, if at all. "]}, "run_times": ["HSE06 relaxation and search for lower electronic states in our DFT code, 4 runs (144 atoms): 79 to 110 s each on one H100.", "HSE06 in our DFT code: both charges' relaxations, the points of both curves, and the searches for lower electronic states (144 atoms): 614 s on one H100.", "HSE06 relaxation of the perfect supercell, and band edges in the primitive cell, in our DFT code (144 atoms): 19 s on one H200.", "HSE06 electron–phonon couplings with the band edges in our DFT code (144 atoms): 174 s on one H100.", "DD-r²SCAN in our DFT code: both charges' relaxations, the points of both curves, and the searches for lower electronic states (144 atoms): 924 s on one H100.", "DD-r²SCAN relaxation of the perfect supercell, and band edges in the primitive cell, in our DFT code (144 atoms): 17 s on one H200.", "HISS in our DFT code: both charges' relaxations, the points of both curves, and the searches for lower electronic states (144 atoms): 768 s on one H100.", "HISS relaxation of the perfect supercell, and band edges in the primitive cell, in our DFT code (144 atoms): 49 s on one H200.", "r²SCAN in our DFT code: both charges' relaxations, the points of both curves, and the searches for lower electronic states (144 atoms): 2,043 s on 32 vCPUs (Intel Xeon).", "r²SCAN relaxation of the perfect supercell, and band edges in the primitive cell, in our DFT code (144 atoms): 20 s on 32 vCPUs (AMD EPYC)."]}